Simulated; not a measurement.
{"molecule": "Ti(NCO)(OMe)3", "what": "The cross section and rate for the ionisation of (isocyanato)trimethoxotitanium by electrons, with its polarisability, in the gas", "formula": "C4H9NO4Ti", "ligands": {"NCO": "isocyanato", "OMe": "methoxo"}, "about": "Each species is calculated as one molecule in vacuum, in its lowest form found. Molecules are chosen to fill series, and some have never been made.", "series": ["The ions of Ti(OMe)3X, in the gas", "The ions of Ti(NCO)X3, in the gas", "The ions of Ti(NCO)₄₋ₙ(OMe)ₙ, in the gas"], "method": {"structure": "The lowest form found of the neutral, a singlet, from starts that the learned potential OrbMol-v2 proposed. It was relaxed in ωB97X-D3(BJ), in PySCF.", "cross_section": "The binary-encounter-Bethe (BEB) model of Kim and Rudd (Phys. Rev. A 50, 3954), a formula with no fitted constant, on the binding and kinetic energies of Hartree–Fock orbitals from PySCF 2.15.1. Those are in def2-TZVP. The level with the largest share (100%) of the orbital that ωB97X-D3(BJ)'s ion lacks is moved to ωB97M-V's vertical ionisation energy, as is any that lies above that, and the others keep Hartree–Fock's energies, which are often too deep. The rates depend strongly on those levels, so they're rougher than the peak. It's the total over all the ions that a collision gives, but leaves out excitation followed by autoionisation. Orbitals of like energies are listed together. Atoms beyond Ne have that basis uncontracted, and SBKJC core potentials, after Huo and Kim (Chem. Phys. Lett. 319, 576). Ionisation from those cores is left out.", "on_G₀W₀'s_levels": "The same sum, on ωB97X-D3(BJ)'s orbitals in that basis, with their binding energies from PySCF's G₀W₀ (density-fitted, by analytic continuation), and with no level moved. Each estimates a band of the photoelectron spectrum, without spin–orbit coupling, though beyond about 20 eV a real band often breaks up into satellites. Levels that DFT puts deeper than 40 eV only keep DFT's energies, and are marked so. A level's make-up is Löwdin's, in the free atoms' orbitals.", "dipole_and_polarisability": "ωB97M-V without its VV10 term, in PySCF, with all electrons in x2c-TZVPPall and diffuse functions. The polarisability is the electronic part alone, from the dipole in small static fields."}, "checks_against_measurements": ["On 1 measured peak cross section of a transition metal's compound, BEB on Hartree–Fock's levels is off by 0.30 Å² (2.0%), but that is too few to judge. BEB on G₀W₀'s levels is off by 9.7%.", "The rates, and the cross sections away from the peak, aren't checked.", "On 23 measured first photoelectron bands of transition metals' compounds (mostly closed shells), G₀W₀ is off by a mean of 0.25 eV (2.6%) and at most 0.7 eV, which passes the limit of 5% that was set beforehand. Their deeper levels aren't checked.", "On 16 measured polarisabilities (of hydrides, halides, three metallocenes and OsO4), ωB97M-V is off by a mean of 0.31 Å³ (3.6%), which passes the limit of 6% that was set beforehand, as do its trends. It had no case like this one, so this counts as unchecked."], "vertical_ionisation_energy_eV": {"ωB97M-V": 10.0, "PBE0-D3(BJ)": 9.6, "r²SCAN-D4": 9.2, "B2GP-PLYP-D3(BJ)": 10.01}, "Hartree–Fock_orbitals_[binding_eV,kinetic_eV,electrons]": [[11.4, 51.7, 4, "moved to the ionisation energy"], [12.4, 54.6, 2], [12.8, 50.1, 6], [13.2, 49.7, 4], [16.8, 44.8, 4], [16.9, 41.0, 6], [17.3, 35.7, 2], [17.5, 44.3, 8], [17.6, 48.7, 2], [18.1, 57.3, 2], [19.7, 67.2, 2], [25.1, 44.3, 6], [33.0, 60.3, 2], [36.2, 72.6, 6], [39.0, 74.6, 2], [53.5, 66.0, 6], [83.8, 37.7, 2], [307.8, 436.0, 8], [423.1, 601.8, 2], [559.6, 794.4, 8]], "BEB_cross_section_Å²": {"10 eV": 0.000645, "12 eV": 0.396, "15 eV": 1.68, "20 eV": 4.96, "30 eV": 11.2, "50 eV": 17.2, "70 eV": 19.1, "100 eV": 19.4, "200 eV": 16.4, "500 eV": 10.1, "1000 eV": 6.25}, "its_peak": {"eV": 90, "Å²": 19.5}, "BEB_rate_coefficient_for_Maxwellian_electrons_m³_per_s": {"kT = 2 eV": {"value": 2.7e-16, "with_the_methods'_highest_and_lowest_ionisation_energies": [2.7e-16, 3.8e-16]}, "kT = 3 eV": {"value": 2.5e-15, "with_the_methods'_highest_and_lowest_ionisation_energies": [2.4e-15, 3e-15]}, "kT = 5 eV": {"value": 1.8e-14, "with_the_methods'_highest_and_lowest_ionisation_energies": [1.8e-14, 2e-14]}, "kT = 10 eV": {"value": 1.1e-13, "with_the_methods'_highest_and_lowest_ionisation_energies": [1.1e-13, 1.2e-13]}}, "on_G₀W₀'s_levels": {"G₀W₀_levels_[binding_eV,kinetic_eV,electrons,make-up]": [[10.2, 55.6, 4, "47% O 2p, 46% N 2p"], [10.9, 58.8, 2, "74% O 2p"], [11.3, 54.1, 6, "61% O 2p"], [11.8, 54.8, 4, "49% O 2p"], [15.0, 45.3, 4, "40% O 2p, 39% C 2p"], [15.4, 52.6, 2, "28% N 2p, 27% O 2p"], [15.5, 40.4, 6, "40% C 2p, 30% O 2p"], [15.8, 38.9, 2, "39% C 2p, 29% O 2p"], [15.8, 44.9, 8, "38% O 2p, 34% C 2p"], [16.0, 48.4, 2, "47% O 2p, 28% C 2p"], [16.8, 67.9, 2, "41% O 2p"], [22.3, 46.6, 6, "36% C 2s, 31% H 1s"], [27.7, 62.0, 2, "44% N 2s, 27% C 2p"], [30.5, 72.6, 6, "65% O 2s"], [32.9, 75.8, 2, "56% O 2s"], [45.6, 64.8, 6, "96% Ti 3p", "DFT's"], [70.8, 37.0, 2, "96% Ti 3s", "DFT's"], [281.5, 435.5, 8, "99% C 1s", "DFT's"], [391.6, 601.2, 2, "100% N 1s", "DFT's"], [523.3, 793.8, 8, "100% O 1s", "DFT's"]], "BEB_cross_section_Å²": {"12 eV": 0.57, "15 eV": 2.37, "20 eV": 6.93, "30 eV": 14.0, "50 eV": 20.5, "70 eV": 22.4, "100 eV": 22.5, "200 eV": 18.8, "500 eV": 11.5, "1000 eV": 7.07}, "its_peak": {"eV": 86, "Å²": 22.7}, "BEB_rate_coefficient_for_Maxwellian_electrons_m³_per_s": {"kT = 2 eV": 3.8e-16, "kT = 3 eV": 3.4e-15, "kT = 5 eV": 2.5e-14, "kT = 10 eV": 1.4e-13}, "agreement": "Its first level, at 10.20 eV, is 2% above ωB97M-V's vertical ionisation energy. Its peak is 16% above that on Hartree–Fock's levels, and its rate at kT = 3 eV is 41% above theirs."}, "in_ωB97M-V": {"dipole_moment_D": 5.31, "mean_polarisability_Å³": 17.2}, "atoms_in_ωB97X-D3(BJ)_Å": "Ti 0.000 0.000 0.000; O 3.496 -1.804 1.751; C 2.543 -1.311 1.268; N 1.574 -0.810 0.778; C 0.526 1.631 -2.474; O 0.332 0.489 -1.673; H -0.157 1.601 -3.339; H 0.332 2.552 -1.898; H 1.564 1.654 -2.844; C -2.145 -1.936 -0.851; O -1.345 -1.156 0.006; H -3.210 -1.706 -0.680; H -1.902 -1.732 -1.908; H -1.978 -3.006 -0.646; C -1.441 1.920 1.826; O -0.466 1.434 0.935; H -2.267 1.197 1.938; H -0.986 2.098 2.814; H -1.849 2.873 1.449", "run_times": ["ωB97X-D3(BJ) relaxations of a neutral species, with its vibrations, and its single points in four functionals and with spin–orbit coupling, and its ions at that structure, its Hartree–Fock orbitals and its dipole in small fields, in PySCF (19 atoms): 1,444 s on 8 vCPUs (AMD EPYC).", "ωB97X-D3(BJ) single points of a neutral and its cation, with the neutral's Hartree–Fock orbitals and G0W0 levels, in PySCF (19 atoms): 258 s on 8 vCPUs (Intel Xeon)."]}